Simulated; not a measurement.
{"formula": "Ba3YIr2O9", "space_group": "P6_3/mmc", "property": "Raman spectrum", "method": {"name": "harmonic modes at Γ, from force constants by displacements in r²SCAN", "program": "The DFT code, with our own scripts for the modes and their symmetries", "known_error": "In our tests on 8 metals, half of 23 measured Raman lines were met within 2.1%, but three were 13 to 15% off."}, "notes": ["Only a few kinds of bond are examined in naming a mode's motion, so it may also stretch others.", "The lines' areas aren't calculated.", "Scattering by magnons is left out.", "The k-points can move a metal's low modes far: in our tests a denser mesh raised one by half in one metal, and made a large imaginary one real in another.", "The values leave out spin–orbit coupling.", "The remaining notes are on the crystal's structure and ground state.", "Without a U, r²SCAN can turn an insulating oxide or halide with moments into a metal.", "r²SCAN can give a metal moments that are too large, or that the real one lacks, and can choose the wrong order."], "caution": "Some of these results are doubtful; see the notes after them.", "values": {"lines_allowed_by_symmetry": 19, "strongest_line_cm-1": null, "strongest_line_percent_of_area": null, "strongest_line_efficiency_1e-9_per_cm_per_sr": null, "total_efficiency_1e-9_per_cm_per_sr": null, "lines": [{"frequency_cm-1": 63, "symmetry": "E2g", "kinetic_energy_and_motion": "Ba 72%, Ir 21%"}, {"frequency_cm-1": 70, "symmetry": "E1g", "kinetic_energy_and_motion": "O 50%, Ir 32%, Ba 18%; turns Ir₂O₉ groups"}, {"frequency_cm-1": 80, "symmetry": "A1g", "kinetic_energy_and_motion": "Ba 99%"}, {"frequency_cm-1": 100, "symmetry": "E2g", "kinetic_energy_and_motion": "Ba 88%"}, {"frequency_cm-1": 105, "symmetry": "E1g", "kinetic_energy_and_motion": "Ba 81%"}, {"frequency_cm-1": 115, "symmetry": "E2g", "kinetic_energy_and_motion": "Ba 36%, Ir 33%, O 31%"}, {"frequency_cm-1": 132, "symmetry": "E2g", "kinetic_energy_and_motion": "O 78%, Ir 19%; bends Ir₂O₉ groups"}, {"frequency_cm-1": 232, "symmetry": "E1g", "kinetic_energy_and_motion": "O 52%, Ir 48%; bends Ir₂O₉ groups"}, {"frequency_cm-1": 251, "symmetry": "A1g", "kinetic_energy_and_motion": "Ir 77%, O 23%; bends Ir₂O₉ groups"}, {"frequency_cm-1": 253, "symmetry": "E2g", "kinetic_energy_and_motion": "O 94%; bends Ir₂O₉ groups"}, {"frequency_cm-1": 338, "symmetry": "E1g", "kinetic_energy_and_motion": "O 93%; bends Ir₂O₉ groups"}, {"frequency_cm-1": 345, "symmetry": "E2g", "kinetic_energy_and_motion": "O 96%; bends Ir₂O₉ groups"}, {"frequency_cm-1": 384, "symmetry": "A1g", "kinetic_energy_and_motion": "O 82%, Ir 18%; bends Ir₂O₉ groups"}, {"frequency_cm-1": 425, "symmetry": "E1g", "kinetic_energy_and_motion": "O 96%; stretches Ir–O antisymmetrically"}, {"frequency_cm-1": 554, "symmetry": "E2g", "kinetic_energy_and_motion": "O 91%; stretches Ir–O"}, {"frequency_cm-1": 612, "symmetry": "A1g", "kinetic_energy_and_motion": "O 97%; stretches Ir–O symmetrically"}, {"frequency_cm-1": 613, "symmetry": "E2g", "kinetic_energy_and_motion": "O 96%; stretches Ir–O antisymmetrically"}, {"frequency_cm-1": 629, "symmetry": "E1g", "kinetic_energy_and_motion": "O 98%; stretches Ir–O antisymmetrically"}, {"frequency_cm-1": 788, "symmetry": "A1g", "kinetic_energy_and_motion": "O 98%; stretches Ir–O symmetrically"}], "optical_modes_by_where_symmetry_allows_them": {"Raman": "5A1g + 6E1g + 8E2g", "infrared": "6A2u + 8E1u", "neither Raman nor infrared": "A1u + 2A2g + 6B1g + 2B1u + B2g + 6B2u + 7E2u"}}, "structure": {"cell": {"a": 5.885, "c": 14.542}, "sites": [["Ba", "2b", 0, 0, 0.25], ["Ba", "4f", "1/3", "2/3", 0.0926], ["Y", "2a", 0, 0, 0], ["Ir", "4f", "1/3", "2/3", 0.6648], ["O", "6h", 0.5086, 0.0172, 0.25], ["O", "12k", 0.1766, 0.3532, 0.5873]], "relaxed_in": "r²SCAN", "starting_structure": "a calculated one from the Materials Project"}, "ground_state": {"method": "r²SCAN", "program": "dft", "energy_above_hull_meV_per_atom": 0, "magnetic_order": "ferromagnetic", "kind_of_order_is_decided_in_this_method": false}, "notes_on_the_results": {"notes": ["In r²SCAN the crystal has no gap, so any laser would be in resonance.", "A separate calculation of its harmonic spectrum, by frozen waves, found no imaginary mode at its own wavevectors.", "The remaining notes are on the crystal's structure and ground state.", "The magnetic order is undecided, since the lowest states are too close to rank with confidence.", "Spin–orbit coupling takes the ground state's density of states at the Fermi level from 0.29 to 0.36 per eV per atom."]}, "run_times": {"this_property": ["r²SCAN finite-difference Γ-point phonons with their ground state (30 atoms, 324 k-points, spin-polarised): 74 min on 16 vCPUs (AMD EPYC)."]}}